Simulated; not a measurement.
{"formula": "TaNbS4", "space_group": "P-6m2", "property": "electric field gradients and quadrupole couplings", "method": {"name": "r²SCAN+rVV10", "program": "dft", "known_error": "In our tests on 74 crystals, none a known magnet or with a U, 83 quadrupole couplings lay typically 10% from the measured ones, but small ones can be far off, and in four salts with nearly degenerate d orbitals Fe's Mössbauer splittings were mostly 1.6 to 3 times too large."}, "notes": ["The gradients are for atoms at rest. Vzz is the tensor's principal value of largest size. A coupling is the size of eQVzz/h, for the isotope's tabulated quadrupole moment Q (Stone, IAEA, INDC(NDS)-0833, 2021). A site's number counts its element's sites in the structure's order.", "Spin–orbit coupling is left out, which can move the gradients at and beside Ta. In our tests it moved some heavy elements' by next to nothing, and Bi's in Bi₂Se₃ by over half.", "The gradients are those of the magnetic state, whose order, uneven filling of the orbitals or slight distortion can give a site a gradient or an asymmetry that the structure's symmetry forbids. Where it makes a site's atoms differ, the largest is given. An NQR line leaves out the hyperfine field of that order, which would split it.", "The remaining notes are on the crystal's structure and ground state.", "r²SCAN+rVV10 can give a metal moments that are too large, or that the real one lacks, and can choose the wrong order."], "caution": "Some of these results are doubtful; see the notes after them.", "structure": {"cell": {"a": 3.335, "c": 12.322}, "sites": [["Ta", "1a", 0, 0, 0], ["Nb", "1d", "1/3", "2/3", 0.5], ["S", "2g", 0, 0, 0.3733], ["S", "2h", "1/3", "2/3", 0.126]], "relaxed_in": "r²SCAN+rVV10", "starting_structure": "a calculated one from the Open Quantum Materials Database"}, "values": {"sites": {"Ta": {"Vzz_1e21_V_per_m2": -16.4, "asymmetry": 0.0, "isotope": "181Ta", "quadrupole_coupling_size_MHz": 1254, "highest_NQR_line_MHz": 269}, "Nb": {"Vzz_1e21_V_per_m2": -7.65, "asymmetry": 0.0, "Vzz_axis": "along c", "isotope": "93Nb", "quadrupole_coupling_size_MHz": 59.2, "highest_NQR_line_MHz": 9.86}, "S1": {"Vzz_1e21_V_per_m2": -3.39, "asymmetry": 0.0, "isotope": "33S", "quadrupole_coupling_size_MHz": 5.68, "highest_NQR_line_MHz": 2.84}, "S2": {"Vzz_1e21_V_per_m2": -3.54, "asymmetry": 0.0, "isotope": "33S", "quadrupole_coupling_size_MHz": 5.93, "highest_NQR_line_MHz": 2.97}}}, "ground_state": {"method": "r²SCAN+rVV10", "program": "dft", "energy_above_hull_meV_per_atom": 7, "magnetic_order": "ferromagnetic", "kind_of_order_is_decided_in_this_method": false}, "notes_on_the_results": {"notes": ["By Löwdin's projections, Nb's d orbitals hold 3.99 electrons, and dxy + dx²−y² − (dxz + dyz)/2 − dz² is +0.02, with z along the axis of Vzz. These counts move charge from anions to cations, so they compare only between sites with like neighbours, and to about 0.03 electron. A positive imbalance makes Vzz more positive, but uneven p orbitals, which aren't counted, often outweigh it.", "At Ta, S1 and S2, a coarser mesh of k-points may change the gradient by up to a quarter, or by 0.04 × 10²¹ V/m² where it is small.", "The remaining notes are on the crystal's structure and ground state.", "The crystal lies 7 meV per atom above another structure of this formula, one from our own calculations in space group Pm.", "The magnetic order is undecided, since the lowest states are too close to rank with confidence."]}, "run_times": {"this_property": ["r²SCAN+rVV10 single point with electric field gradients, 2 runs (6 atoms, spin-polarised): 50 s (2,166 k-points) and 88 s (4,032 k-points) on 16 vCPUs (Intel Xeon).", "r²SCAN+rVV10 single point (6 atoms, 900 k-points, spin-polarised): 2.0 min on 4 vCPUs (Intel Xeon).", "Together these used 45 vCPU-minutes."]}}